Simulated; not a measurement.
{"formula": "Zr2FeIr9", "space_group": "P4/mmm", "property": "relaxed structure and formation energy", "method": {"name": "r²SCAN", "program": "dft", "known_error": "On magnetic metals in our tests, it missed measured formation enthalpies by 0.08 eV per atom and volumes by 2% on average. Its competing phases and elements may have used any of our builds. Put on one zero, their energies agreed within 0.13 meV per atom in nine of ten, but about one magnetic run in fifty ended in another state."}, "notes": ["A learned potential took the relaxation's first steps, and DFT finished it. No distortion of lower symmetry was looked for, except any that an order of spins or orbitals brings, so the crystal may be unstable against one.", "The values with spin–orbit coupling rest on a further run, with no atom moved and the spins started along c. All the others leave it out.", "The hull is built from a list of measured and predicted phases of these elements, in the same method. Most of those were relaxed by a learned potential and then loosely by DFT, which in a few left the potential's cell as it was.", "In our tests the cohesive energies of 22 transition metals missed by 0.4 eV per atom on average, and a compound carries its elements' errors in proportion.", "The states at the Fermi level are averaged over about 0.1 eV.", "A label such as Ir1 counts that element's sites, in the structure's order.", "The formation energy is relative to ω-Zr (lower in r²SCAN than its usual form), ferromagnetic bcc Fe and fcc Ir.", "Our list of phases has no other structure of this formula, so none was compared.", "r²SCAN puts the magnetic metals Cr, Fe and Co too low in energy beside many of their compounds, so one that has been made can seem unstable, most of all where that element is among its competing phases. In our tests, the formation energies of CoSb, Co₂P, Zr₂Co, HfCo₂, FeGe, FeSi and Cr₃Si lay about 0.1 to 0.2 eV per atom above measured ones, but those of Pt's alloys with Cr or Fe (CrPt₃, FePt, FePt₃ and Fe₃Pt) lay about as far below.", "r²SCAN can give a metal moments that are too large, or that the real one lacks, and can choose the wrong order."], "values": {"formation_energy_eV_per_atom": -0.549, "energy_above_hull_meV_per_atom": 24, "cohesive_energy_eV_per_atom": 7.23, "band_gap_eV": 0.0, "states_at_fermi_level_per_eV_per_atom": 0.68, "unenhanced_sommerfeld_coefficient_mJ_per_K2_per_mol_of_atoms": 1.6, "density_g_per_cm3": 18.23, "volume_Å3_per_atom": 14.94, "magnetic_order": "ferromagnetic", "kind_of_order_is_decided_in_this_method": true, "net_moment_μB_per_formula_unit": 3.06, "formation_energy_with_spin_orbit_eV_per_atom": -0.541, "band_gap_with_spin_orbit_eV": 0.0, "states_at_fermi_level_with_spin_orbit_per_eV_per_atom": 0.73, "dimensions_of_bonding": 3, "is_polar": false, "nearest_neighbours_Å": {"Fe–Ir": 2.69, "Ir–Ir": 2.69, "Zr–Ir": 2.77}, "neighbours": {"Zr": "12 Ir (4 at 2.77, 4 at 2.79 and 4 at 2.81 Å) [cuboctahedron]", "Fe": "12 Ir (8 at 2.69 and 4 at 2.77 Å) [cuboctahedron]", "Ir1": "8 Ir at 2.69 Å and 4 Fe at 2.77 Å [cuboctahedron]", "Ir2": "8 Ir (4 at 2.77 and 4 at 2.79 Å) and 4 Zr at 2.79 Å [cuboctahedron]", "Ir3": "4 Zr at 2.77 Å and 8 Ir (4 at 2.79 and 4 at 2.82 Å) [cuboctahedron]", "Ir4": "2 Fe at 2.69 Å, 8 Ir (2 at 2.69, 4 at 2.77 and 2 at 2.82 Å) and 2 Zr at 2.81 Å [cuboctahedron]"}, "shortest_distances_of_other_pairs_Å": {"Zr–Fe": 3.86, "Zr–Zr": 3.92, "Fe–Fe": 3.92}, "lowest_mixture_of_other_formulas": [{"formula": "ZrIr3", "space_group": "Pm-3m", "share_of_atoms": 0.667, "formation_energy_eV_per_atom": -0.802, "structure_is_from": "the Materials Project"}, {"formula": "FeIr7", "space_group": "Fm-3m", "share_of_atoms": 0.222, "formation_energy_eV_per_atom": -0.071, "structure_is_from": "Alexandria"}, {"formula": "FeIr", "space_group": "Pm-3m", "share_of_atoms": 0.111, "formation_energy_eV_per_atom": -0.2, "structure_is_by_analogy": true}], "energy_above_that_mixture_meV_per_atom": 24}, "structure": {"cell": {"a": 3.916, "c": 11.692}, "sites": [["Zr", "2g", 0, 0, 0.3299], ["Fe", "1a", 0, 0, 0], ["Ir", "1c", 0.5, 0.5, 0], ["Ir", "2e", 0, 0.5, 0.5], ["Ir", "2h", 0.5, 0.5, 0.3302], ["Ir", "4i", 0, 0.5, 0.1572]], "relaxed_in": "r²SCAN", "before_relaxation": {"source": "a calculated one from the Alexandria database", "space_group": "P4/mmm", "cell": {"a": 3.938, "c": 11.812}, "sites": [["Zr", "2g", 0, 0, 0.3301], ["Fe", "1a", 0, 0, 0], ["Ir", "1c", 0.5, 0.5, 0], ["Ir", "2e", 0, 0.5, 0.5], ["Ir", "2h", 0.5, 0.5, 0.3298], ["Ir", "4i", 0, 0.5, 0.1565]]}}, "run_times": {"relaxation_and_ground_state": ["The learned potential PET-OMat, first guess at the structure, which DFT may not use (12 atoms): 11 s on 4 vCPUs (Intel Xeon).", "r²SCAN single point, 6 runs (12 atoms): from 7 s (243 k-points, light settings) to 20 s (50 k-points, spin-polarised) on 4 vCPUs, summing to 86 s.", "r²SCAN single point, 9 runs (spin-polarised): from 9 s (24 atoms, 100 k-points, light settings) to 58 s (48 atoms, 64 k-points, light settings) on 16 vCPUs, summing to 3.9 min.", "r²SCAN relaxation (12 atoms, 196 k-points, spin-polarised, 4 steps): 9 s on 16 vCPUs (AMD EPYC).", "r²SCAN single point with band energies (12 atoms, 648 k-points, bands at 126 k-points, spin-polarised): 30 s on 16 vCPUs (Intel Xeon).", "r²SCAN single point with density of states (12 atoms, 128 k-points, 1,024-point k-mesh for the density of states, spin-polarised): 18 s on 16 vCPUs (Intel Xeon).", "r²SCAN+SOC single point with density of states (12 atoms, 128 k-points, 1,024-point k-mesh for the density of states): 45 s on 16 vCPUs (Intel Xeon).", "Together these used 96 vCPU-minutes."]}}